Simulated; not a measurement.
{"formula": "Na4Ni3MnO8", "space_group": "C2/m", "property": "refractive index and optical absorption", "method": {"name": "r²SCAN+U by independent particles, moved to HSE06's gap, without excitons, local fields, phonons or spin–orbit coupling", "program": "dft", "known_error": "We have no test on magnets, and in our tests on 54 other crystals with direct gaps over 1.2 eV, it missed the refractive index measured below the gap by 3% on average."}, "notes": ["HSE06 can hold up moments and open a false gap in a compound that is really a metal, as many with one d electron or a mixed valence are.", "The onsets share the error of HSE06's gap. In our tests on 44 magnetic insulators of 3d metals, HSE06 missed the measured gap, mostly an edge of absorption, by 0.7 eV on average, and was usually too wide.", "Coordinates of k are in the reciprocal axes of the conventional cell.", "The remaining notes are on the crystal's structure and ground state.", "In our tests on oxides, the gap in r²SCAN with a U missed measured ones by 0.5 eV on average, and was about as often too wide as too narrow.", "r²SCAN+U can choose the wrong magnetic order, or give one to a crystal that really has none."], "caution": "Some of these results are doubtful; see the notes after them.", "structure": {"cell": {"a": 10.184, "b": 5.972, "c": 6.289, "beta": 123.66}, "sites": [["Na", "2a", 0, 0, 0], ["Na", "2b", 0, 0.5, 0], ["Na", "4e", 0.25, 0.25, 0], ["Ni", "2c", 0, 0, 0.5], ["Ni", "4f", 0.25, 0.25, 0.5], ["Mn", "2d", 0, 0.5, 0.5], ["O", "4i", 0.239, 0, 0.6817], ["O", "4i", 0.2744, 0, 0.2839], ["O", "8j", 0.0214, 0.2661, 0.3068]], "relaxed_in": "r²SCAN+U (U = 2.4 eV on Ni and 1.7 eV on Mn)", "starting_structure": "a guess, made by putting other elements into another crystal's structure, and relaxing or resizing it with learned potentials"}, "values": {"refractive_index_at_long_wavelengths": 2.25, "electronic_permittivity": 5.06, "refractive_index_at_589_nm": 2.65, "refractive_index_at_589_nm_by_polarisation": {"perpendicular to the ab plane": 2.26, "along a": 2.74, "along b": 2.93}, "birefringence_at_long_wavelengths": 0.316, "birefringence_at_589_nm": 0.668, "abbe_number": null, "onset_of_direct_absorption_at_1_per_μm_eV": 2.17, "onset_above_band_gap_eV": 0.48, "onset_of_direct_absorption_at_10_per_μm_eV": 2.29, "direct_absorption_at_589_nm_per_μm": 0, "efficiency_of_an_ideal_solar_cell_0.5_μm_thick_by_direct_absorption_percent": 14.0}, "ground_state": {"method": "r²SCAN+U", "program": "dft", "energy_above_hull_meV_per_atom": 10, "magnetic_order": "ferrimagnetic", "kind_of_order_is_decided_in_this_method": false}, "notes_on_the_results": {"notes": ["Every transition is moved up by 1.42 eV, which makes the least direct gap 2.17 eV, as in HSE06. The band gap in HSE06 is 1.69 eV, and without phonons nothing is absorbed between the two. The calculated cell is nearly 4 copies of a smaller one, whose bands it folds together, so the least direct gap here may be an indirect gap of that smaller cell.", "The transition across r²SCAN+U's least direct gap, at a point near k = (0.27, 0, 0.4) in this cell's folded zone, is forbidden or nearly so: its Kane energy 2|p|²/m is under 0.01 eV. No transition at that point up to 3.0 eV higher has a mean Kane energy of 1 eV.", "Some polarisation reaches 1 per μm at 2.17 eV, and at 2.25 eV all of them do, a spread of 0.08 eV. The first polarisation lies along b and the last at 60° from c, 90° apart.", "Up to 9 eV, the mean ε₂, smoothed by 0.1 eV, has 5 peaks, of which the lowest in energy and the most prominent are 2.5 at 2.5 eV, 3.6 at 3.5 eV, 5.9 at 4.9 eV and 5.2 at 5.7 eV.", "The mean index rises by 0.1241 from 656 to 486 nm, for an Abbe number of 13.4, which doesn't count, since the crystal absorbs at or near those wavelengths.", "Sunlight (AM1.5G) offers 22.7 mA/cm² above the band gap of 1.69 eV, of which a film 500 nm thick on a mirror, with no reflection at its front, absorbs 11.1 by direct transitions. With only the radiative loss of a perfect absorber with that gap, a film's efficiency would be 14.0%. That is as uncertain as the absorption near the edge.", "The shift exceeds the gap that it corrects, so the strength of the absorption near the edge is uncertain. Where that absorption is strong, the index is uncertain too, even at long wavelengths. In a magnet one shift for all transitions is crude, and those within an ion's own shell, which colour many such crystals, are missing.", "The remaining notes are on the crystal's structure and ground state.", "The magnetic order is undecided, since the lowest states are too close to rank with confidence.", "The gap depends on the order: in r²SCAN+U and on the same k-points, another state, with a net moment of 1.0 μB per formula unit, has a gap that is 0.06 eV wider."]}, "run_times": {"this_property": ["HSE06 single point with band energies (16 atoms, 48 k-points, bands at 4 k-points, spin-polarised): 81 s on 16 vCPUs (Intel Xeon).", "r²SCAN+U single point with independent-particle optics (16 atoms, 288 k-points, 138 bands, k·p interpolation between the k-points, spin-polarised): 2.5 min on 16 vCPUs (Intel Xeon).", "r²SCAN+U single point with independent-particle optics (16 atoms, 288 k-points, 1 k-point for the optics, 40 empty bands, spin-polarised): 78 s on 16 vCPUs (Intel Xeon).", "Together these used 82 vCPU-minutes."]}}